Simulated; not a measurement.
{"material": "amorphous Sn₀.₉Ti₀.₁O₂ on Si", "family": "amorphous insulators on silicon, germanium and other cubic channels", "design": {"channel": "Si", "host": "Sn", "guest": "Ti", "share": 0.1, "nitrogen": 0}, "what": "one cell of amorphous Sn₀.₉Ti₀.₁O₂", "formula": "Sn33Ti4O74", "method": "Quenched from the melt with the learned potential PET-MAD, which also gave the vibrations, and relaxed with its cell in r²SCAN (our DFT code). The gap with vibrations is from one snapshot, so its difference from the gap at rest is noisy. A gap is at Γ. It passes over one filled level for every 20 anions, and up to as many empty ones that are spread over fewer than ten atoms. The optical permittivity is from r²SCAN in VASP.", "check_against_measurements": {"summary": "This method failed its check, against internal photoemission from one group on 12 channels and photoemission from seven groups on silicon. Between channels, a change in the insulator's conduction edge over the channel's valence edge was 0.68 eV off (root mean square), where 0.5 was allowed and predicting no change gives 0.70. A change of insulator was 0.69 eV off for electrons, against 0.64, and 0.87 for holes, against 0.92. Without silica, both were about twice as far off as predicting no change. Against internal photoemission, the conduction edges of insulators other than silica lay 0.5 eV too low on silicon, on average, and 0.5 eV too high on germanium. Barriers for holes were 0.7 eV too high on average, and Al₂O₃'s and HfO₂'s on silicon 0.9 to 2.3 eV too high. Nine of the alloy channels weren't compared, SiGe among them. The channel's gap, which the barrier for electrons subtracts, is unchecked, as are the density, the permittivity and the bonds.", "properties": {}}, "caveats": ["By our own rule, a cell is partly crystallised if its cations' strongest Bragg peak is over half a perfect crystal's. Glassy ones have 0.15 to 0.4 of it, and some lie between.", "The hybrid's gaps of these glasses can miss those of real films by about 2 eV either way. Silica's is 9.9 eV against a measured 8.9 (Afanas'ev and Stesmans, 2000)."], "quench_ps": 15.0, "partly_crystallised": false, "density_g_cm3": 5.455, "optical_permittivity_zz": 3.779, "gap_ev": {"r2scan": 2.07, "hse06": 3.122, "dielectric_dependent_pbe0": 3.995, "dielectric_dependent_pbe0_with_vibrations": 3.723}, "cations": {"Sn": {"anions_around": 5.515, "median_bond_angstrom": 2.055}, "Ti": {"anions_around": 5.5, "median_bond_angstrom": 1.979}}, "largest_force_left_ev_angstrom": 0.04, "structure_from_learned_potential": {"lattice_angstrom": [[11.753, 0.0, 0.0], [0.0, 11.753, 0.0], [0.0, 0.0, 11.753]], "sites_fractional": [["Sn", 0.9872, 0.834, 0.5991], ["O", 0.2557, 0.8263, 0.1366], ["O", 0.746, 0.4007, 0.4047], ["Ti", 0.4191, 0.1334, 0.4053], ["Sn", 0.3836, 0.4251, 0.4823], ["Ti", 0.8217, 0.5889, 0.6587], ["Ti", 0.6437, 0.5412, 0.4512], ["O", 0.9622, 0.7229, 0.2886], ["O", 0.8497, 0.3057, 0.8063], ["O", 0.5245, 0.902, 0.0998], ["O", 0.3483, 0.044, 0.5218], ["O", 0.8868, 0.8089, 0.8907], ["Sn", 0.7653, 0.8934, 0.7882], ["O", 0.0106, 0.3338, 0.0363], ["Sn", 0.5231, 0.8342, 0.4249], ["O", 0.5875, 0.5633, 0.3155], ["O", 0.5656, 0.9259, 0.5652], ["O", 0.4521, 0.9693, 0.8429], ["O", 0.344, 0.6977, 0.9105], ["O", 0.7612, 0.3755, 0.0468], ["Ti", 0.6096, 0.2974, 0.0266], ["O", 0.5572, 0.1702, 0.4418], ["O", 0.6105, 0.3551, 0.1939], ["O", 0.5934, 0.3458, 0.884], ["O", 0.7924, 0.1691, 0.5384], ["O", 0.8927, 0.4572, 0.6343], ["Sn", 0.2267, 0.4889, 0.2577], ["O", 0.0379, 0.4223, 0.844], ["Sn", 0.4406, 0.9697, 0.6678], ["O", 0.652, 0.5332, 0.6472], ["Sn", 0.0013, 0.3454, 0.6957], ["O", 0.2928, 0.0417, 0.1336], ["O", 0.3295, 0.2618, 0.4908], ["O", 0.4669, 0.9803, 0.3399], ["Sn", 0.7868, 0.1752, 0.7076], ["Sn", 0.4917, 0.4866, 0.1839], ["O", 0.4871, 0.5536, 0.7929], ["Sn", 0.5704, 0.0105, 0.9644], ["Sn", 0.0514, 0.0434, 0.7258], ["O", 0.5692, 0.6041, 0.0863], ["O", 0.0815, 0.8623, 0.7537], ["O", 0.4065, 0.5756, 0.5663], ["O", 0.7628, 0.7464, 0.1045], ["Sn", 0.8238, 0.7405, 0.3765], ["O", 0.9282, 0.5661, 0.0309], ["O", 0.465, 0.7673, 0.2697], ["Sn", 0.1403, 0.9826, 0.1889], ["Sn", 0.2515, 0.8035, 0.8025], ["O", 0.7092, 0.7403, 0.7248], ["O", 0.8778, 0.8572, 0.4764], ["O", 0.9341, 0.6859, 0.6615], ["Sn", 0.8832, 0.4151, 0.9344], ["Sn", 0.0363, 0.2819, 0.1985], ["O", 0.6763, 0.8038, 0.319], ["Sn", 0.604, 0.7511, 0.1633], ["O", 0.7882, 0.6143, 0.4891], ["O", 0.5544, 0.4103, 0.487], ["Sn", 0.163, 0.3627, 0.9547], ["O", 0.3994, 0.1415, 0.7284], ["O", 0.411, 0.3767, 0.6568], ["O", 0.8051, 0.5537, 0.8452], ["O", 0.9952, 0.0406, 0.8847], ["Sn", 0.2264, 0.926, 0.4993], ["Sn", 0.7701, 0.3881, 0.2322], ["O", 0.0529, 0.4399, 0.2727], ["O", 0.6496, 0.1501, 0.0277], ["O", 0.4315, 0.7878, 0.7111], ["O", 0.1289, 0.7419, 0.9368], ["O", 0.4364, 0.129, 0.9904], ["Sn", 0.2664, 0.6634, 0.5381], ["Sn", 0.3187, 0.5419, 0.8223], ["O", 0.2318, 0.6467, 0.7122], ["O", 0.2108, 0.3433, 0.1488], ["O", 0.8882, 0.9519, 0.6876], ["O", 0.6676, 0.8783, 0.924], ["O", 0.3829, 0.4231, 0.308], ["Sn", 0.8115, 0.6766, 0.9637], ["O", 0.2741, 0.3729, 0.8185], ["Sn", 0.313, 0.0853, 0.8747], ["Sn", 0.6741, 0.2748, 0.4903], ["O", 0.1002, 0.1376, 0.24], ["Sn", 0.3845, 0.9112, 0.2071], ["O", 0.3435, 0.5772, 0.1607], ["Sn", 0.5516, 0.6795, 0.6764], ["O", 0.8769, 0.2629, 0.2428], ["O", 0.2248, 0.5218, 0.9673], ["O", 0.6511, 0.2826, 0.6627], ["O", 0.4471, 0.3505, 0.0699], ["Sn", 0.2434, 0.6787, 0.0532], ["O", 0.2291, 0.205, 0.9801], ["O", 0.581, 0.6928, 0.5054], ["Sn", 0.5614, 0.407, 0.7317], ["O", 0.1467, 0.3466, 0.6146], ["O", 0.0772, 0.9886, 0.5608], ["O", 0.3524, 0.8018, 0.4774], ["O", 0.2343, 0.5294, 0.4311], ["O", 0.1846, 0.1474, 0.7606], ["O", 0.3912, 0.1924, 0.2706], ["O", 0.0195, 0.9139, 0.1025], ["Sn", 0.341, 0.216, 0.1148], ["O", 0.224, 0.9434, 0.9085], ["O", 0.1351, 0.7724, 0.5208], ["Sn", 0.04, 0.8878, 0.9368], ["O", 0.701, 0.0561, 0.7891], ["O", 0.2742, 0.9223, 0.6775], ["O", 0.8159, 0.5478, 0.2444], ["Sn", 0.2845, 0.2578, 0.6647], ["O", 0.1361, 0.614, 0.1725], ["O", 0.2238, 0.9397, 0.3291], ["Sn", 0.9726, 0.5839, 0.1985], ["O", 0.9623, 0.1804, 0.6769]]}, "structure_after_r2scan": {"lattice_angstrom": [[11.983, 0.164, -0.041], [0.164, 11.397, -0.1], [-0.041, -0.1, 11.801]], "sites_fractional": [["Sn", 0.9841, 0.8413, 0.5978], ["O", 0.2574, 0.8312, 0.1331], ["O", 0.7479, 0.3886, 0.4001], ["Ti", 0.4164, 0.1344, 0.4094], ["Sn", 0.3928, 0.423, 0.4823], ["Ti", 0.8162, 0.5959, 0.6566], ["Ti", 0.6486, 0.5385, 0.4422], ["O", 0.958, 0.7337, 0.287], ["O", 0.8604, 0.2978, 0.8058], ["O", 0.5241, 0.8961, 0.1041], ["O", 0.3391, 0.0462, 0.5257], ["O", 0.8824, 0.816, 0.8947], ["Sn", 0.7619, 0.8922, 0.7834], ["O", 0.0242, 0.3425, 0.0327], ["Sn", 0.5151, 0.8284, 0.4278], ["O", 0.6001, 0.5675, 0.3036], ["O", 0.5571, 0.9189, 0.5686], ["O", 0.4523, 0.9641, 0.8445], ["O", 0.3403, 0.7033, 0.9113], ["O", 0.7654, 0.3733, 0.042], ["Ti", 0.6177, 0.2916, 0.0257], ["O", 0.546, 0.1677, 0.466], ["O", 0.6191, 0.3533, 0.1895], ["O", 0.5953, 0.3311, 0.8822], ["O", 0.7865, 0.1435, 0.5305], ["O", 0.8875, 0.4583, 0.6293], ["Sn", 0.2309, 0.495, 0.2607], ["O", 0.0356, 0.4294, 0.8364], ["Sn", 0.4323, 0.9627, 0.6699], ["O", 0.6533, 0.5287, 0.6504], ["Sn", 0.9992, 0.3478, 0.6883], ["O", 0.2924, 0.0499, 0.1453], ["O", 0.3204, 0.2662, 0.4838], ["O", 0.4606, 0.9776, 0.3451], ["Sn", 0.7975, 0.16, 0.6996], ["Sn", 0.4928, 0.4853, 0.1819], ["O", 0.4908, 0.5481, 0.7971], ["Sn", 0.567, 0.9984, 0.968], ["Sn", 0.0598, 0.0514, 0.73], ["O", 0.5654, 0.6016, 0.0822], ["O", 0.075, 0.8672, 0.7559], ["O", 0.3945, 0.5656, 0.5861], ["O", 0.7566, 0.7502, 0.1133], ["Sn", 0.8217, 0.743, 0.3751], ["O", 0.9234, 0.5726, 0.0325], ["O", 0.4612, 0.7614, 0.2718], ["Sn", 0.1432, 0.981, 0.1896], ["Sn", 0.2396, 0.8075, 0.808], ["O", 0.7059, 0.7415, 0.7114], ["O", 0.8742, 0.8622, 0.4773], ["O", 0.9259, 0.6949, 0.6629], ["Sn", 0.8853, 0.4155, 0.9323], ["Sn", 0.0479, 0.288, 0.1957], ["O", 0.6699, 0.8038, 0.3277], ["Sn", 0.6032, 0.7417, 0.1741], ["O", 0.7823, 0.6188, 0.4896], ["O", 0.5601, 0.4113, 0.4778], ["Sn", 0.1623, 0.3646, 0.9335], ["O", 0.3927, 0.1376, 0.7304], ["O", 0.4303, 0.3536, 0.6477], ["O", 0.8012, 0.5585, 0.848], ["O", 0.9945, 0.0554, 0.8843], ["Sn", 0.221, 0.927, 0.4988], ["Sn", 0.7751, 0.3886, 0.2278], ["O", 0.0571, 0.4485, 0.2751], ["O", 0.6501, 0.1376, 0.0298], ["O", 0.4287, 0.7812, 0.7095], ["O", 0.1262, 0.7474, 0.9376], ["O", 0.4358, 0.1205, 0.9985], ["Sn", 0.2622, 0.6625, 0.5447], ["Sn", 0.3259, 0.5463, 0.8191], ["O", 0.226, 0.6488, 0.7164], ["O", 0.2192, 0.3382, 0.1713], ["O", 0.8832, 0.9622, 0.6913], ["O", 0.6654, 0.8622, 0.9175], ["O", 0.3919, 0.4344, 0.3109], ["Sn", 0.8024, 0.686, 0.9677], ["O", 0.2786, 0.3766, 0.8038], ["Sn", 0.3163, 0.0891, 0.8781], ["Sn", 0.6766, 0.2638, 0.488], ["O", 0.0936, 0.1355, 0.2469], ["Sn", 0.3852, 0.9112, 0.207], ["O", 0.3419, 0.5772, 0.1575], ["Sn", 0.5503, 0.6733, 0.6755], ["O", 0.8901, 0.2674, 0.229], ["O", 0.2308, 0.5188, 0.9622], ["O", 0.6721, 0.2846, 0.659], ["O", 0.4541, 0.3491, 0.07], ["Sn", 0.2406, 0.6779, 0.0515], ["O", 0.2403, 0.2172, 0.982], ["O", 0.5639, 0.6765, 0.502], ["Sn", 0.568, 0.3981, 0.7325], ["O", 0.1441, 0.3487, 0.6122], ["O", 0.0762, 0.9937, 0.5637], ["O", 0.3469, 0.7976, 0.4806], ["O", 0.2373, 0.5315, 0.431], ["O", 0.183, 0.1618, 0.7666], ["O", 0.4135, 0.1964, 0.2726], ["O", 0.0205, 0.919, 0.1028], ["Sn", 0.3487, 0.2207, 0.1213], ["O", 0.2198, 0.9542, 0.9099], ["O", 0.1303, 0.7718, 0.5224], ["Sn", 0.0304, 0.8955, 0.9373], ["O", 0.6984, 0.0568, 0.7866], ["O", 0.268, 0.9212, 0.6809], ["O", 0.8235, 0.5508, 0.2509], ["Sn", 0.2847, 0.2598, 0.6591], ["O", 0.1357, 0.6199, 0.1706], ["O", 0.2209, 0.9346, 0.3309], ["Sn", 0.9749, 0.5892, 0.1971], ["O", 0.9654, 0.1798, 0.6594]]}, "run_times": ["r²SCAN and HSE06 on the channel's crystal in our DFT code (8 atoms): 26 s on 16 vCPUs (Intel Xeon).", "melt, quench and vibrations of the glass with PET-MAD, 6 runs (111 atoms): 895 to 1,900 s each on 4 vCPUs (AMD EPYC, Intel Xeon).", "r²SCAN relaxation of the glass in our DFT code, 6 runs (111 atoms): 127 to 674 s each on 16 vCPUs (AMD EPYC, Intel Xeon).", "levels of the glass in our DFT code, once with HSE06 and twice with dielectric-dependent PBE0, 6 runs (111 atoms): 401 to 671 s each on 16 vCPUs (AMD EPYC, Intel Xeon).", "melt and quench of the insulator on the channel with PET-MAD, 10 runs (224 atoms): 416 to 1,428 s each on 16 vCPUs (AMD EPYC, Intel Xeon).", "r²SCAN relaxation of the stack in our DFT code, 10 runs (224 atoms): 136 to 316 s each on 16 vCPUs (AMD EPYC, Intel Xeon)."]}